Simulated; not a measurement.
{"formula": "Zr5AgBi3", "space_group": "P6_3/mcm", "property": "relaxed structure and formation energy", "method": {"name": "r²SCAN", "program": "dft", "known_error": "On compounds other than oxides and halides in our tests, it missed measured formation enthalpies by 0.06 eV per atom and volumes by 1.6% on average. Its competing phases and elements may have used any of our builds. Put on one zero, their energies agreed within 0.13 meV per atom in nine of ten, but about one magnetic run in fifty ended in another state."}, "notes": ["A learned potential took the relaxation's first steps, and DFT finished it. No distortion of lower symmetry was looked for, except any that an order of spins or orbitals brings, so the crystal may be unstable against one.", "The values with spin–orbit coupling rest on a further run, with no atom moved. All the others leave it out. In our tests on four compounds of Pb, formation energies lay 0.12 eV per atom below measured enthalpies on average without the coupling, and 0.03 below with it.", "The hull is built from a list of measured and predicted phases of these elements, in the same method. Most of those were relaxed by a learned potential and then loosely by DFT, which in a few left the potential's cell as it was.", "In our tests the cohesive energies of 22 transition metals missed by 0.4 eV per atom on average, and a compound carries its elements' errors in proportion.", "Without spin–orbit coupling, which lowers free atoms of Tl, Pb, Bi and Po, the cohesive energy is too high.", "The states at the Fermi level are averaged over about 0.1 eV.", "A label such as Zr1 counts that element's sites, in the structure's order.", "The formation energy is relative to ω-Zr (lower in r²SCAN than its usual form), fcc Ag and rhombohedral Bi.", "Our list of phases has no other structure of this formula, so none was compared."], "values": {"formation_energy_eV_per_atom": -0.431, "energy_above_hull_meV_per_atom": 0, "cohesive_energy_eV_per_atom": 4.67, "band_gap_eV": 0.0, "states_at_fermi_level_per_eV_per_atom": 0.46, "unenhanced_sommerfeld_coefficient_mJ_per_K2_per_mol_of_atoms": 1.08, "density_g_per_cm3": 9.74, "volume_Å3_per_atom": 22.56, "magnetic_order": "none", "formation_energy_with_spin_orbit_eV_per_atom": -0.396, "band_gap_with_spin_orbit_eV": 0.0, "states_at_fermi_level_with_spin_orbit_per_eV_per_atom": 0.47, "dimensions_of_bonding": 3, "is_polar": false, "nearest_neighbours_Å": {"Zr–Ag": 2.86, "Zr–Zr": 2.98, "Zr–Bi": 3.02}, "neighbours": {"Zr1": "8 Zr (2 at 2.98 and 6 at 3.57 Å) and 6 Bi at 3.15 Å", "Zr2": "2 Ag at 2.86 Å, 5 Bi (2 at 3.02, 1 at 3.05 and 2 at 3.12 Å) and 4 Zr at 3.57 Å", "Ag": "6 Zr at 2.86 Å and 2 Ag at 2.98 Å", "Bi": "9 Zr at 3.02 to 3.15 Å"}, "shortest_distances_of_other_pairs_Å": {"Bi–Bi": 3.66, "Ag–Bi": 3.69}, "lowest_mixture_of_other_formulas": [{"formula": "Zr10Bi7", "space_group": "P-31m", "share_of_atoms": 0.809, "formation_energy_eV_per_atom": -0.463, "structure_is_by_analogy": true}, {"formula": "ZrAg", "space_group": "P4/nmm", "share_of_atoms": 0.159, "formation_energy_eV_per_atom": -0.123, "structure_is_from": "the Materials Project"}, {"formula": "Ag", "share_of_atoms": 0.032}], "energy_above_that_mixture_meV_per_atom": -37}, "structure": {"cell": {"a": 8.87, "c": 5.96}, "sites": [["Zr", "4d", "1/3", "2/3", 0], ["Zr", "6g", 0.2755, 0, 0.25], ["Ag", "2b", 0, 0, 0], ["Bi", "6g", 0.6195, 0, 0.25]], "relaxed_in": "r²SCAN", "before_relaxation": {"source": "a guess, made by putting other elements into another crystal's structure, and relaxing or resizing it with learned potentials", "space_group": "P6_3/mcm", "cell": {"a": 8.878, "c": 5.983}, "sites": [["Zr", "4d", "1/3", "2/3", 0], ["Zr", "6g", 0.2766, 0, 0.25], ["Ag", "2b", 0, 0, 0], ["Bi", "6g", 0.6192, 0, 0.25]]}}, "notes_on_the_results": {"notes": ["The relaxed crystal is itself among the listed phases, one built by analogy with a form of Zr₅CuBi₃.", "No lower state came from starting with parallel spins."]}, "run_times": {"relaxation_and_ground_state": ["The learned potential PET-MAD, first guess at the structure, which DFT may not use (18 atoms): 10 s on 4 vCPUs (AMD EPYC).", "r²SCAN single point, 4 runs (18 atoms): from 16 s (96 k-points, light settings) to 30 s (96 k-points, spin-polarised, light settings) on 4 vCPUs (AMD EPYC), summing to 1.8 min.", "r²SCAN single point (18 atoms, 324 k-points): 9 s on 16 vCPUs (AMD EPYC).", "r²SCAN relaxation (18 atoms, 175 k-points, 5 steps): 13 s on 16 vCPUs (AMD EPYC).", "r²SCAN single point with band energies (18 atoms, 175 k-points, bands at 78 k-points): 17 s on 16 vCPUs (AMD EPYC).", "r²SCAN single point with density of states (18 atoms, 80 k-points, 640-point k-mesh for the density of states): 14 s on 16 vCPUs (AMD EPYC).", "r²SCAN+SOC single point with density of states (18 atoms, 80 k-points, 640-point k-mesh for the density of states): 29 s on 16 vCPUs (AMD EPYC).", "Together these used 30 vCPU-minutes."]}}